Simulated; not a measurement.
{"formula": "BiF5", "space_group": "C2/c", "property": "band gap", "method": {"name": "HSE06, without phonons or spin–orbit coupling, but for the values that name the coupling", "program": "dft"}, "notes": ["The change that spin–orbit coupling makes to the gap is from HSE06 made self-consistent with it.", "Coordinates of k are in the reciprocal axes of the conventional cell."], "values": {"band_gap_eV": 4.18, "gap_type": "indirect", "valence_top_at": "zone-boundary point k = (0, 1, 0)", "conduction_bottom_at": "Γ", "least_direct_gap_eV": 4.27, "least_direct_gap_at": "Γ", "band_gap_with_spin_orbit_eV": 4.22, "least_direct_gap_with_spin_orbit_eV": 4.3}, "structure": {"cell": {"a": 5.129, "b": 9.486, "c": 7.578, "beta": 104.57}, "sites": [["Bi", "4c", 0.25, 0.25, 0], ["F", "4e", 0, 0.6706, 0.25], ["F", "8f", 0.055, 0.1467, 0.4486], ["F", "8f", 0.1739, 0.412, 0.1401]], "relaxed_in": "r²SCAN+rVV10", "starting_structure": "a calculated one from the Materials Project"}, "ground_state": {"method": "r²SCAN+rVV10", "program": "dft", "energy_above_hull_meV_per_atom": 17, "band_gap_eV": 2.81, "band_gap_with_spin_orbit_eV": 2.85, "magnetic_order": "none"}, "notes_on_the_results": {"notes": ["The remaining notes are on the crystal's structure and ground state.", "The crystal's relaxation began in space group P2_1/c with 24 atoms in the primitive cell, and ended within 0.03 Å of the higher symmetry of space group C2/c.", "The crystal lies 17 meV per atom above another structure of this formula, a measured one (COD 1537392) in space group I4/m."], "on_the_method": {"known_error": "In our tests on ten ionic halides to which it gave 4 to 6 eV, HSE06 was 1.1 to 2.6 eV narrower than the measured band gap."}}, "run_times": {"this_property": ["HSE06 single point with band energies (12 atoms, 75 k-points, bands at 6 k-points): 22 s on 16 vCPUs (AMD EPYC).", "HSE06 single point (12 atoms, 24 k-points): 7 s on 16 vCPUs (AMD EPYC).", "HSE06+SOC single point (12 atoms, 24 k-points): 67 s on 16 vCPUs (Intel Xeon).", "Together these used 26 vCPU-minutes."]}}